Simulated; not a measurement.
{"formula": "BaCaMg17", "space_group": "R3m", "property": "Bader charges", "method": {"name": "r²SCAN, with Bader's analysis of the density", "program": "our DFT code", "known_error": "In our tests on over 100 crystals, our DFT code's and VASP's mean charges of an element differed by 0.01 e in the median, and by about 0.3 e at most, in perchlorates, where our DFT code's match a calculation with all the electrons."}, "notes": ["A Bader charge is not an oxidation state: in a salt it's usually smaller, and in an alloy it also counts how the atoms share the space.", "Our own script averages the atoms' charges, and gives any maximum of the density on a bond between two like atoms of a non-metal or metalloid to those atoms.", "Electrons between the atoms, as in an electride, count as an atom's unless the density has a maximum there."], "caution": "Some of these results are doubtful; see the notes after them.", "structure": {"cell": {"a": 10.503, "c": 15.395}, "sites": [["Ba", "3a", 0, 0, 0.0002], ["Ca", "3a", 0, 0, 0.326], ["Mg", "3a", 0, 0, 0.5611], ["Mg", "3a", 0, 0, 0.758], ["Mg", "9b", 0.1683, 0.8317, 0.1472], ["Mg", "9b", 0.1681, 0.8319, 0.4955], ["Mg", "9b", 0.17, 0.83, 0.8417], ["Mg", "18c", 0.0387, 0.3695, 0.328]], "relaxed_in": "r²SCAN", "starting_structure": "a calculated one from the Alexandria database"}, "values": {"mean_charges_e": {"Ba": 1.03, "Ca": 1.34, "Mg": null}, "mean_basin_volumes_Å3": {"Ba": 31.6, "Ca": 18.8, "Mg": 23.9}, "electrons_outside_the_atoms_per_formula_unit": null}, "ground_state": {"method": "r²SCAN", "program": "our DFT code", "energy_above_hull_meV_per_atom": 11, "magnetic_order": "none"}, "notes_on_the_results": {"notes": ["The density has maxima away from the nuclei, whose 3.14 electrons per formula unit belong to no atom.", "Some are so faint that a small change of the density could remove them. Mg has +0.05 e with them and about −0.14 without, so its charge is not settled.", "The basins leave out 7% of the cell, where the density is under 0.001 electrons per bohr³ or belongs to no atom."]}, "run_times": {"this_property": ["Our DFT code, r²SCAN single point with Bader charges (19 atoms, 200 k-points): 95 s on 16 vCPUs (AMD EPYC)."]}}